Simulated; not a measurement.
{"formula": "Ca2Cu3Al5", "space_group": "Ibam", "property": "relaxed structure and formation energy", "method": {"name": "r²SCAN", "program": "dft", "known_error": "On alloys and other crystals with few anions or none in our tests, it missed measured formation enthalpies by 0.05 eV per atom and volumes by 1.5% on average. Its competing phases and elements may have used any of our builds. Put on one zero, their energies agreed within 0.13 meV per atom in nine of ten, but about one magnetic run in fifty ended in another state."}, "notes": ["A learned potential took the relaxation's first steps, and DFT finished it. No distortion of lower symmetry was looked for, except any that an order of spins or orbitals brings, so the crystal may be unstable against one.", "The hull is built from a list of measured and predicted phases of these elements, in the same method. Most of those were relaxed by a learned potential and then loosely by DFT, which in a few left the potential's cell as it was.", "In our tests the cohesive energies of 22 transition metals missed by 0.4 eV per atom on average, and a compound carries its elements' errors in proportion.", "The states at the Fermi level are averaged over about 0.1 eV.", "A label such as Cu1 counts that element's sites, in the structure's order.", "The formation energy is relative to fcc Ca, fcc Cu and fcc Al.", "Our list of phases has no other structure of this formula, so none was compared."], "structure": {"cell": {"a": 10.604, "b": 11.72, "c": 5.882}, "sites": [["Ca", "8j", 0.244, 0.3671, 0], ["Cu", "4a", 0, 0, 0.25], ["Cu", "8j", 0.1277, 0.6259, 0], ["Al", "4b", 0.5, 0, 0.25], ["Al", "8g", 0, 0.248, 0.25], ["Al", "8j", 0.1426, 0.1081, 0]], "relaxed_in": "r²SCAN", "before_relaxation": {"source": "a guess, made by putting other elements into a known structure and scaling its cell", "space_group": "Ibam", "cell": {"a": 10.32, "b": 11.984, "c": 6.057}, "sites": [["Ca", "8j", 0.2492, 0.3719, 0], ["Cu", "4a", 0, 0, 0.25], ["Cu", "8j", 0.1258, 0.6242, 0], ["Al", "4b", 0.5, 0, 0.25], ["Al", "8g", 0, 0.2513, 0.25], ["Al", "8j", 0.1348, 0.1165, 0]]}}, "values": {"formation_energy_eV_per_atom": -0.298, "energy_above_hull_meV_per_atom": 61, "cohesive_energy_eV_per_atom": 3.68, "band_gap_eV": 0.0, "states_at_fermi_level_per_eV_per_atom": 0.37, "unenhanced_sommerfeld_coefficient_mJ_per_K2_per_mol_of_atoms": 0.86, "density_g_per_cm3": 3.69, "volume_Å3_per_atom": 18.27, "magnetic_order": "none", "dimensions_of_bonding": 3, "is_polar": false, "nearest_neighbours_Å": {"Cu–Al": 2.44, "Ca–Al": 3.07}, "neighbours": {"Ca": "10 Al at 3.07 to 3.37 Å and 6 Cu at 3.14 to 3.46 Å", "Cu1": "6 Al (4 at 2.46 and 2 at 2.91 Å), 2 Cu at 2.94 Å and 4 Ca at 3.46 Å [distorted cuboctahedron]", "Cu2": "5 Al (1 at 2.44, 2 at 2.48 and 2 at 2.49 Å) and 4 Ca (1 at 3.14, 2 at 3.19 and 1 at 3.27 Å)", "Al1": "4 Cu at 2.48 Å, 4 Al (2 at 2.94 and 2 at 2.95 Å) and 4 Ca at 3.36 Å [distorted cuboctahedron]", "Al2": "3 Cu (2 at 2.49 and 1 at 2.91 Å), 5 Al (2 at 2.67, 2 at 2.94 and 1 at 2.95 Å) and 4 Ca (2 at 3.29 and 2 at 3.37 Å) [distorted cuboctahedron]", "Al3": "3 Cu (1 at 2.44 and 2 at 2.46 Å), 2 Al at 2.67 Å and 4 Ca (1 at 3.07, 2 at 3.19 and 1 at 3.22 Å)"}, "lowest_mixture_of_other_formulas": [{"formula": "CaCu2Al3", "space_group": "P6/mmm", "share_of_atoms": 0.6, "formation_energy_eV_per_atom": -0.358, "structure_is_from": "Alexandria"}, {"formula": "CaCuAl2", "space_group": "Cmcm", "share_of_atoms": 0.4, "formation_energy_eV_per_atom": -0.362, "structure_is_by_analogy": true}], "energy_above_that_mixture_meV_per_atom": 61}, "notes_on_the_results": {"notes": ["No lower state came from starting with parallel spins."]}, "run_times": {"relaxation_and_ground_state": ["The learned potential PET-MAD, first guess at the structure, which DFT may not use (20 atoms): 19 s on 4 vCPUs (AMD EPYC).", "r²SCAN single point, 2 runs (20 atoms): 29 s (32 k-points, spin-polarised) and 29 s (96 k-points, light settings) on 4 vCPUs (Intel Xeon).", "r²SCAN single point, 3 runs (20 atoms): from 9 s (288 k-points) to 10 s (96 k-points, spin-polarised, light settings) on 16 vCPUs (AMD EPYC), summing to 29 s.", "r²SCAN relaxation (20 atoms, 144 k-points, 5 steps): 11 s on 16 vCPUs (AMD EPYC).", "r²SCAN single point with band energies (20 atoms, 144 k-points, bands at 122 k-points): 41 s on 16 vCPUs (Intel Xeon).", "Together these used 27 vCPU-minutes."]}}